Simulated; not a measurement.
{"material": "amorphous Mo₇₂Ni₁₆Nb₁₂", "nominal_atomic_percent": {"Mo": 72.0, "Nb": 12.0, "Ni": 16.0}, "how_its_cells_were_made": "The learned potential PET-MAD-S 1.6 cooled 6 melts of about 100 atoms (starting temperature 2100 to 2300 K) at 16 to 53 K/ps, with its pressure corrected to DFT's, to 45% of their starting temperature, and then to 300 K in a few ps. VASP, in r²SCAN at one k-point, without spin, then relaxed each glass's atoms and volume at 0 K. So fast a quench leaves more disorder than a real glass has, and the composition may really crystallise or unmix.", "cell": "Number 1 of 5. One cell's values scatter about the glass's.", "atoms_in_the_cell": {"Mo": 72, "Nb": 12, "Ni": 16}, "structure": {"method": "A learned potential's quench, relaxed in r²SCAN by VASP.", "cubic_cell_side_angstrom": 11.561, "positions_angstrom": {"Mo": [[8.3, 3.54, 9.3], [8.03, 9.89, 3.79], [9.36, 0.63, 9.23], [4.02, 5.74, 4.71], [2.26, 9.08, 8.21], [7.66, 6.39, 9.63], [10.56, 9.22, 1.86], [11.01, 4.74, 7.59], [0.84, 6.9, 8.49], [11.18, 4.68, 2.89], [11.31, 10.0, 8.65], [10.54, 0.68, 4.94], [2.15, 10.57, 10.35], [0.85, 10.36, 5.92], [9.68, 5.14, 5.18], [11.39, 7.83, 6.21], [11.41, 1.08, 7.32], [0.07, 3.3, 5.47], [3.03, 7.1, 0.87], [3.36, 7.95, 3.48], [3.91, 4.35, 8.75], [5.44, 10.54, 3.97], [4.74, 10.78, 9.12], [8.09, 2.14, 11.53], [2.67, 7.72, 6.03], [3.05, 2.15, 2.02], [1.06, 6.06, 4.54], [7.02, 4.81, 0.65], [4.99, 1.47, 3.61], [7.63, 7.48, 2.87], [9.46, 6.66, 0.81], [8.41, 5.5, 7.34], [5.02, 6.14, 10.49], [10.1, 5.72, 10.07], [2.47, 3.4, 4.34], [5.81, 8.09, 4.79], [2.1, 0.99, 5.11], [0.51, 7.96, 10.91], [1.25, 0.45, 0.98], [7.16, 3.11, 5.1], [1.87, 9.45, 1.25], [5.86, 3.63, 10.09], [6.77, 7.57, 0.12], [4.87, 9.21, 7.22], [1.02, 2.96, 0.57], [5.44, 2.25, 0.86], [3.69, 4.36, 0.31], [2.5, 5.13, 2.44], [5.34, 6.31, 2.23], [3.93, 8.74, 10.76], [7.51, 2.46, 2.49], [0.72, 1.05, 9.81], [11.04, 10.52, 11.3], [0.59, 5.42, 0.13], [9.36, 8.65, 10.68], [7.72, 0.71, 4.75], [6.83, 11.51, 1.72], [0.32, 2.01, 3.05], [6.72, 5.68, 5.1], [10.14, 7.28, 3.69], [5.16, 9.12, 1.82], [4.23, 11.26, 0.66], [4.55, 3.39, 5.91], [0.62, 7.14, 2.07], [8.13, 4.97, 2.99], [7.26, 0.96, 7.63], [2.44, 11.53, 7.81], [8.64, 7.92, 5.58], [10.6, 2.99, 9.67], [9.79, 7.87, 8.28], [5.16, 3.97, 3.0], [9.22, 2.5, 6.75]], "Nb": [[3.37, 1.75, 10.48], [5.44, 6.1, 7.31], [7.73, 9.93, 8.91], [9.44, 10.61, 6.7], [6.4, 0.88, 10.22], [9.54, 0.39, 2.25], [4.93, 0.5, 6.25], [9.79, 3.72, 0.97], [1.43, 4.01, 9.59], [2.3, 5.19, 6.85], [2.21, 2.48, 7.33], [2.87, 10.93, 3.16]], "Ni": [[6.93, 10.16, 6.2], [6.49, 3.62, 7.48], [5.81, 8.21, 9.29], [3.27, 10.03, 5.46], [0.37, 10.98, 3.21], [8.55, 11.16, 11.35], [6.32, 9.99, 11.14], [9.52, 2.8, 3.9], [10.48, 1.36, 0.1], [7.17, 7.9, 7.36], [4.72, 1.87, 8.29], [3.65, 7.11, 8.48], [1.06, 8.75, 3.98], [2.5, 6.22, 10.23], [8.06, 9.37, 1.28], [10.4, 9.66, 4.52]]}}, "density": {"method": "The volume that VASP's r²SCAN gave after the learned potential's quench.", "known_error": "Against 31 measured amorphous metals it was 3% high on average, and its root-mean-square error in a change was 9%.", "g_per_cm3": 9.63}, "resistivity": {"method": "Calculated by the Kubo–Greenwood formula, in r²SCAN without spin, by our plane-wave PAW DFT code, at 500 eV on a shifted 3×3×3 mesh. The formula's delta function is broadened to a half-width of 0.1 eV at 1/e of its height. The conductivity is averaged over the axes. The structure is VASP's relaxed one, with no thermal motion, so the temperature enters only by the Fermi function. Spin–orbit coupling, localisation beyond the cell, and a real sample's impurities, voids and surfaces are left out.", "known_error": "It narrowly missed our bar on 93 measured amorphous metals with under 40% of Mn, Fe and Co. It was about 10% low on average, and the root-mean-square error of the logarithm was 26% (32% among films), against 53% for one constant. By a split made afterwards, the 71 that are based on transition metals give 21% against 28%, with 83% of clearly different pairs in the right order, where our bar is 85%. All ten that measure over 300 µΩ cm came out at 0.4 to 0.7 of that. Only one of the 93 held nitrogen, and none was a boride or phosphide of an early transition metal.", "at_300_k_microohm_cm": 111.0, "at_other_broadenings_microohm_cm": {"0.05 eV": 114.0, "0.2 eV": 107.0, "0.4 eV": 103.0}, "notes_on_the_results": {"cautions": ["Among the checked alloys that were calculated at 100 to 200 µΩ cm, one constant did as well as this method (22%), so a small difference from another such alloy may not be real."]}}, "density_of_states": {"method": "Our sums over the same levels, in r²SCAN without spin, by our plane-wave PAW DFT code, each broadened by exp(−x²/s²) with s = 0.15 eV, and counting both spins.", "known_error": "It wasn't checked against measurements. A measured Sommerfeld coefficient is larger than the bare one, by the electrons' coupling to vibrations and spins.", "at_the_fermi_level_per_ev_and_atom": 0.84}, "run_times": ["r²SCAN ground state and Kubo–Greenwood sums in our DFT code (100 atoms): 381 s on 16 vCPUs (AMD EPYC)."]}